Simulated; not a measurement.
{"formula": "GaCr5S8", "space_group": "Cm", "property": "band gap", "method": {"name": "HSE06, without phonons or spin–orbit coupling", "program": "dft", "known_error": "In our tests on 44 magnetic insulators of 3d metals, HSE06 missed the measured gap, mostly an edge of absorption, by 0.7 eV on average, and was usually too wide."}, "notes": ["Whether the gap is direct is judged in the zone of the magnetic cell, which is twice as large as the crystal's primitive cell and folds its bands.", "HSE06 can open a false gap in a magnetic chalcogenide, pnictide or intermetallic compound of V, Cr, Fe, Co or Ni that is really a metal, or make a real gap far too wide: in one of our tests three times the measured one.", "The remaining notes are on the crystal's structure and ground state.", "r²SCAN can choose the wrong magnetic order, or give one to a crystal that really has none."], "caution": "The crystal's structure or ground state is in some doubt; see the notes after the results.", "structure": {"cell": {"a": 17.954, "b": 3.462, "c": 8.618, "beta": 104.85}, "sites": [["Ga", "2a", 0, 0, 0], ["Cr", "2a", 0.115, 0, 0.4338], ["Cr", "2a", 0.1575, 0, 0.7844], ["Cr", "2a", 0.4505, 0, 0.4524], ["Cr", "2a", 0.7489, 0, 0.1205], ["Cr", "2a", 0.8, 0, 0.4783], ["S", "2a", 0.0287, 0, 0.6006], ["S", "2a", 0.2178, 0, 0.3006], ["S", "2a", 0.2798, 0, -0.0369], ["S", "2a", 0.3701, 0, 0.6326], ["S", "2a", 0.5406, 0, 0.2807], ["S", "2a", 0.6233, 0, 0.9429], ["S", "2a", 0.6938, 0, 0.6114], ["S", "2a", 0.8784, 0, 0.2949]], "relaxed_in": "r²SCAN", "starting_structure": "a guess, made by putting other elements into another crystal's structure, and relaxing or resizing it with learned potentials"}, "values": {"band_gap_eV": 2.05, "gap_type": "indirect", "least_direct_gap_eV": 2.26}, "ground_state": {"method": "r²SCAN", "program": "dft", "energy_above_hull_meV_per_atom": 63, "band_gap_eV": 1.21, "magnetic_order": "antiferromagnetic"}, "notes_on_the_results": {"notes": ["The remaining notes are on the crystal's structure and ground state.", "The crystal's relaxation moved far from the starting structure.", "The crystal lies 63 meV per atom above another structure of this formula, one built by analogy with a form of CuGaCr₄S₈, in space group F-43m.", "Against the structure on which the magnetic orders were first compared, the lowest one's relaxation strains the crystal by up to 1.2% and shifts atoms by up to 0.10 Å."]}, "run_times": {"this_property": ["HSE06 single point with band energies (28 atoms, 12 k-points, bands at 7 k-points, spin-polarised): 2.2 min on 16 vCPUs (AMD EPYC)."]}}